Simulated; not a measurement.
{"formula": "C12H12O3SeW", "space_group": "P-1", "property": "Bader charges", "method": {"name": "r²SCAN+rVV10, with Bader's analysis of the density", "program": "our DFT code", "known_error": "In our tests on over 100 crystals, our DFT code's and VASP's mean charges of an element differed by 0.01 e in the median, and by about 0.3 e at most, in perchlorates, where our DFT code's match a calculation with all the electrons."}, "notes": ["Sites are numbered by element in the order of the structure's list, and are given only where an element's atoms differ by 0.05 e or more.", "A Bader charge is not an oxidation state: in a salt it's usually smaller, and in an alloy it also counts how the atoms share the space.", "Our own script averages the atoms' charges, and gives any maximum of the density on a bond between two like atoms of a non-metal or metalloid to those atoms.", "The values leave out spin–orbit coupling.", "The remaining notes are on the crystal's structure and ground state.", "In a crystal of molecules, the gap in r²SCAN+rVV10 was typically 35 to 45% narrower than by G₀W₀ in our tests."], "structure": {"cell": {"a": 7.589, "b": 7.6, "c": 12.071, "alpha": 96.86, "beta": 105.52, "gamma": 108.98}, "sites": [["W", "2i", 0.1205, 0.1297, 0.2712], ["H", "2i", -0.0056, 0.6613, 0.9238], ["H", "2i", 0.0969, 0.4201, 0.454], ["H", "2i", 0.1586, 0.3939, 0.7094], ["H", "2i", 0.2444, 0.879, 0.6597], ["H", "2i", 0.2521, 0.5531, 0.291], ["H", "2i", 0.2957, 0.9298, 0.8919], ["H", "2i", 0.2746, 0.2185, 0.5903], ["H", "2i", 0.3133, 0.5173, 0.8553], ["H", "2i", 0.3231, 0.7202, 0.134], ["H", "2i", 0.3548, 0.5134, 0.0717], ["H", "2i", 0.512, 0.2628, 0.9484], ["H", "2i", 0.503, 0.1744, 0.6538], ["C", "2i", 0.0139, 0.6797, 0.8399], ["C", "2i", 0.034, 0.3623, 0.36], ["C", "2i", 0.1163, 0.4333, 0.2734], ["C", "2i", 0.1461, 0.795, 0.7], ["C", "2i", 0.1308, 0.9497, 0.3762], ["C", "2i", 0.1745, 0.8198, 0.823], ["C", "2i", 0.2499, 0.38, 0.7917], ["C", "2i", 0.2824, 0.0998, 0.1721], ["C", "2i", 0.3931, 0.2558, 0.382], ["C", "2i", 0.3941, 0.2305, 0.6678], ["C", "2i", 0.4044, 0.3095, 0.7755], ["C", "2i", 0.4309, 0.6656, 0.1153], ["O", "2i", 0.1347, 0.8475, 0.4397], ["O", "2i", 0.3779, 0.0906, 0.113], ["O", "2i", 0.4461, 0.6731, 0.5553], ["Se", "2i", 0.0744, 0.2174, 0.8675]], "relaxed_in": "r²SCAN+rVV10", "starting_structure": "a measured one from the Crystallography Open Database"}, "values": {"mean_charges_e": {"W": 1.64, "H": 0.07, "C": 0.11, "O": -1.2, "Se": -0.25}, "charges_of_unlike_sites_e": {"H1": 0.12, "H2": 0.11, "H3": 0.06, "H4": 0.13, "H5": 0.12, "H6": 0.13, "H7": 0.04, "H8": 0.05, "H9": 0.03, "H10": 0.02, "H11": 0.03, "H12": 0.03, "C1": -0.17, "C2": -0.18, "C3": -0.18, "C4": -0.17, "C5": 0.82, "C6": -0.15, "C7": -0.15, "C8": 0.83, "C9": 0.87, "C10": -0.09, "C11": -0.02, "C12": -0.04}, "mean_basin_volumes_Å3": {"W": 13.8, "H": 6.4, "C": 10.6, "O": 19.7, "Se": 31.0}}, "ground_state": {"method": "r²SCAN+rVV10", "program": "our DFT code", "energy_above_hull_meV_per_atom": 274, "magnetic_order": "none"}, "run_times": {"this_property": ["Our DFT code, r²SCAN+rVV10 single point with Bader charges (58 atoms, 75 k-points): 63 s on 16 vCPUs (Intel Xeon)."]}}